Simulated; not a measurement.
{"formula": "Tl2GeBr2F2", "space_group": "I4/mmm", "property": "relaxed structure and formation energy", "method": {"name": "r²SCAN", "program": "our DFT code", "known_error": "On oxides and halides in our tests, it missed measured formation enthalpies by 0.07 eV per atom and volumes by 1% on average. Its competing phases and elements may have used any of our builds. Put on one zero, their energies agreed within 0.13 meV per atom in nine of ten, but about one magnetic run in fifty ended in another state."}, "notes": ["A learned potential took the relaxation's first steps, and DFT finished it. No distortion of lower symmetry was looked for, except any that an order of spins or orbitals brings, so the crystal may be unstable against one.", "The values with spin–orbit coupling rest on a further run, with no atom moved. All the others leave it out. In our tests on six compounds, our DFT code and VASP differed by 0.01 eV per atom on average in the coupling's effect on the formation energy.", "The hull is built from a list of measured and predicted phases of these elements, in the same method. Most of those were relaxed by a learned potential and then loosely by DFT, which in a few left the potential's cell as it was.", "Without spin–orbit coupling, which lowers free atoms of Tl, Pb, Bi and Po, the cohesive energy is too high.", "Our list of phases has no other structure of this formula, so none was compared.", "Without spin–orbit coupling, the gap in r²SCAN of a halide of Tl or Pb is typically about 10% too narrow.", "With spin–orbit coupling a gap in r²SCAN is usually too narrow, so it needn't be nearer the real one than the gap without."], "structure": {"cell": {"a": 4.535, "c": 16.675}, "sites": [["Tl", "4e", 0, 0, 0.3737], ["Ge", "2a", 0, 0, 0], ["Br", "4e", 0, 0, 0.172], ["F", "4c", 0, 0.5, 0]], "relaxed_in": "r²SCAN", "before_relaxation": {"source": "a calculated one from the Open Quantum Materials Database", "space_group": "I4/mmm", "cell": {"a": 4.51, "c": 16.368}, "sites": [["Tl", "4e", 0, 0, 0.3717], ["Ge", "2a", 0, 0, 0], ["Br", "4e", 0, 0, 0.1742], ["F", "4c", 0, 0.5, 0]]}}, "values": {"formation_energy_eV_per_atom": -1.388, "energy_above_hull_meV_per_atom": 129, "cohesive_energy_eV_per_atom": 3.17, "band_gap_eV": 2.61, "gap_is_direct": false, "least_direct_gap_eV": 2.83, "density_g_per_cm3": 6.58, "volume_Å3_per_atom": 24.5, "magnetic_order": "none", "formation_energy_with_spin_orbit_eV_per_atom": -1.336, "band_gap_with_spin_orbit_eV": 2.5, "least_direct_gap_with_spin_orbit_eV": 2.81, "dimensions_of_bonding": 3, "is_polar": false, "nearest_neighbours_Å": {"Ge–F": 2.27, "Ge–Br": 2.87, "Tl–F": 3.09}, "neighbours": {"Tl": "4 F at 3.09 Å and 5 Br (4 at 3.30 and 1 at 3.36 Å)", "Ge": "4 F at 2.27 Å and 2 Br at 2.87 Å [GeF₄Br₂ octahedron]", "Br": "1 Ge at 2.87 Å and 5 Tl (4 at 3.30 and 1 at 3.36 Å)", "F": "2 Ge at 2.27 Å (180° apart) and 4 Tl at 3.09 Å"}, "shortest_distances_of_other_pairs_Å": {"Tl–Ge": 3.84}, "lowest_mixture_of_other_formulas": [{"formula": "Tl2GeF6", "space_group": "P-3m1", "share_of_atoms": 0.429, "formation_energy_eV_per_atom": -2.462, "structure_is_from": "the Materials Project"}, {"formula": "TlBr", "space_group": "Cmcm", "share_of_atoms": 0.286, "formation_energy_eV_per_atom": -0.975, "structure_is_from": "the Materials Project"}, {"formula": "TlGeBr3", "space_group": "P2_12_12_1", "share_of_atoms": 0.238, "formation_energy_eV_per_atom": -0.768, "structure_is_by_analogy": true}, {"formula": "Ge", "share_of_atoms": 0.048}], "energy_above_that_mixture_meV_per_atom": 129}, "notes_on_the_results": {"notes": ["Through its 5 Br and 4 F, Tl shares faces with 5 Tl and 4 Ge, edges with 4 Tl, and corners with 8 Tl and 1 Ge. Through its 2 Br and 4 F, Ge shares faces with 8 Tl, and corners with 2 Tl and 4 Ge (Ge–F–Ge 180°).", "The formation energy is relative to hcp Tl, diamond Ge, solid Br₂ and F₂ molecules.", "No moments survive from a start with parallel spins.", "The band gap is indirect, from the zone-boundary point k = (0.5, 0.5, 0) to a point near k = (0.5, 0.24, 0.5). The least direct gap lies at the zone-boundary point k = (0.5, 0.5, 0). Here k is in the reciprocal axes of the conventional cell."]}, "run_times": {"relaxation_and_ground_state": ["The learned potential PET-MAD, first guess at the structure, which DFT may not use (7 atoms): 16 s on 4 vCPUs (Intel Xeon).", "Our DFT code, r²SCAN single point, 2 runs (7 atoms): 5 s (36 k-points) and 7 s (75 k-points, spin-polarised) on 4 vCPUs (Intel Xeon).", "Our DFT code, r²SCAN relaxation, 2 runs (7 atoms): 10 s (75 k-points, 6 steps) and 11 s (243 k-points, 3 steps) on 4 vCPUs (Intel Xeon).", "Our DFT code, r²SCAN single point with band energies, 3 runs (7 atoms, 75 k-points): from 6 s (bands at 27 k-points) to 9 s (bands at 30 k-points) on 4 vCPUs (Intel Xeon), summing to 24 s.", "Our DFT code, r²SCAN+SOC single point with band energies (7 atoms, 36 k-points, bands at 10 k-points): 8 s on 4 vCPUs (Intel Xeon).", "Our DFT code, r²SCAN+SOC single point with band energies (7 atoms, 36 k-points, with a search for the band edges over many further k-points): 6 s on 16 vCPUs (Intel Xeon).", "Together these used 7.0 vCPU-minutes."]}}